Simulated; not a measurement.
{"formula": "CoPt3Sb8", "space_group": "R-3", "property": "Bader charges", "method": {"name": "r²SCAN, with Bader's analysis of the density", "program": "our DFT code", "known_error": "In our tests on over 100 crystals, our DFT code's and VASP's mean charges of an element differed by 0.01 e in the median, and by about 0.3 e at most, in perchlorates, where our DFT code's match a calculation with all the electrons."}, "notes": ["Sites are numbered by element in the order of the structure's list, and are given only where an element's atoms differ by 0.05 e or more.", "A Bader charge is not an oxidation state: in a salt it's usually smaller, and in an alloy it also counts how the atoms share the space.", "Our own script averages the atoms' charges, and gives any maximum of the density on a bond between two like atoms of a non-metal or metalloid to those atoms.", "Electrons between the atoms, as in an electride, count as an atom's unless the density has a maximum there.", "The values leave out spin–orbit coupling.", "The remaining notes are on the crystal's structure and ground state.", "r²SCAN puts the magnetic metals Cr, Fe and Co too low in energy beside many of their compounds, so one that has been made can seem unstable, most of all where that element is among its competing phases."], "values": {"mean_charges_e": {"Co": -0.2, "Pt": -0.89, "Sb": 0.36}, "charges_of_unlike_sites_e": {"Sb1": 0.48, "Sb2": 0.32}, "mean_basin_volumes_Å3": {"Co": 13.9, "Pt": 22.7, "Sb": 23.1}}, "structure": {"cell": {"a": 9.086, "c": 11.184}, "sites": [["Co", "3a", 0, 0, 0], ["Pt", "9e", 0.5, 0, 0], ["Sb", "6c", 0, 0, 0.3755], ["Sb", "18f", 0, 0.2402, 0.1206]], "relaxed_in": "r²SCAN", "starting_structure": "a calculated one, made by putting other elements into a structure from the Materials Project or the Crystallography Open Database and relaxing it with the learned potential PET-OMat"}, "ground_state": {"method": "r²SCAN", "program": "our DFT code", "energy_above_hull_meV_per_atom": 38, "magnetic_order": "none"}, "run_times": {"this_property": ["Our DFT code, r²SCAN single point with Bader charges (12 atoms, 432 k-points): 20 s on 16 vCPUs (AMD EPYC)."]}}